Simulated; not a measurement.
{"formula": "ZrSi", "space_group": "Pnma", "property": "dilute substitutional solute", "of": {"solute": "Mn"}, "method": {"name": "r²SCAN supercell, relaxed in a fixed cell and corrected for its strain", "program": "dft", "known_error": "In pure non-magnetic metals, plain r²SCAN missed 22 measured heats of solution by 0.13 eV on average and up to 0.5, 32 changes of volume by 0.6 Å³ and up to 3.8, with transition metals' the worst, and 18 bindings with a vacancy by 0.07 eV and up to 0.2, and all three heats at saturation were 0.3 to 0.7 eV too high; no compound was checked."}, "notes": ["One atom of Mn took the place of one of Zr or Si in a supercell of 48 atoms that repeats every 9.6 Å, and the atoms were relaxed in the fixed cell. Each of two unlike sites was calculated."], "structure": {"cell": {"a": 7.006, "b": 3.794, "c": 5.317}, "sites": [["Zr", "4c", 0.1755, 0.25, 0.125], ["Si", "4c", 0.0428, 0.25, 0.637]], "relaxed_in": "r²SCAN", "starting_structure": "a calculated one from the Materials Project"}, "values": {"replaces": "Zr", "heat_of_solution_from_its_element_eV": 0.49, "chemical_potential_of_the_replaced_atom_for_that_heat_from_its_element_eV": -1.95, "replaces_at_saturation": "Si", "heat_of_solution_at_saturation_eV": 1.08, "change_of_volume_Å3_per_solute_atom": -4.2, "solute_moment_μB": 3.8}, "ground_state": {"method": "r²SCAN", "program": "dft", "energy_above_hull_meV_per_atom": 0, "magnetic_order": "none"}, "notes_on_the_results": {"notes": ["Its heat of solution on Zr is 0.49 eV, counted from antiferromagnetic δ-Mn (space group Im-3m, lower in r²SCAN than its usual form). That is for the growth of the host that favours the solute most, with a chemical potential, counted from the element at 0 K, of −1.95 eV for Zr, in equilibrium with solid ZrSi₂ from the Materials Project. The heat would be 0.74 eV on Si, in the growth that favours each. So those differences needn't be site preferences. The Mn prefers the site of Zr to that of Si by 1.47 eV where the host is grown poorest in Zr, and the site of Si to that of Zr by 0.98 eV where it is poorest in Si. At saturation the heat on Si is 1.08 eV, with chemical potentials, counted from the elements at 0 K, of −0.34 eV for Mn and −1.24 eV for Si, in equilibrium with solid Zr₅Si₄ from the Materials Project and solid ZrMnSi from the Materials Project. The higher the heat at saturation, the less dissolves.", "With the Mn on Zr, relaxing moves the nearest atoms: 7 Si by 0.04 Å inwards on average. The Mn stays on the site, and as nearest neighbours has 7 Si at 2.69 to 2.91 Å. By the cell's stress and the host's bulk modulus, each atom of Mn would shrink the crystal by 4.2 Å³, or 24% of a mean atom's volume. The Mn has a moment of 3.79 μB. A real solute's may fluctuate or be screened, which this calculation can't show, and its size and heat depend on it. The cell has a net moment of 3.68 μB, along the solute's.", "On Si the Mn would change the volume by +4.6 Å³, has a moment of 3.30 μB, and has 2 Si at 2.41 Å and 7 Zr at 2.76 to 2.91 Å.", "No site between the atoms was calculated. Each cell was relaxed again after the Mn had been pushed 0.3 Å off its place, so that no symmetry could hold it. That gained no more than 0.02 eV. A lower form may still have been missed. Zero-point motion and the entropy of vibrations are left out."]}, "run_times": {"this_property": ["Choice of a supercell: 2 s on 16 vCPUs (AMD EPYC).", "r²SCAN single point, 3 runs (8 atoms, 1,080 k-points): 52 to 62 s each on 4 vCPUs, summing to 2.8 min.", "r²SCAN relaxation in a fixed cell, 8 runs (48 atoms, 24 k-points): from 29 s (4 steps) to 92 s (spin-polarised, 5 steps) on 16 vCPUs (AMD EPYC), summing to 8.2 min.", "r²SCAN single point, 4 runs (48 atoms, spin-polarised): from 40 s (24 k-points) to 5.0 min (180 k-points) on 16 vCPUs (AMD EPYC), summing to 11 min.", "Together these used 5.4 vCPU-hours.", "Its runs, timed or not, include those on the perfect crystal, but not any shared ones behind its elements' energies and its competing phases."]}}